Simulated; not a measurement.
{"formula": "Na3Cr2VTe6", "space_group": "C2/m", "property": "magnetic ground state among collinear orders", "method": {"name": "r²SCAN+rVV10", "program": "dft", "known_error": "On metals of V to Ni other than oxides and halides in our tests, it told rightly whether a magnet has a net moment or is an antiferromagnet in 82 of 96, made strong magnets' net moments 14% too large on average, and gave moments to 13 of 22 that have no magnetic order. Its competing phases and elements may have used any of our builds. Put on one zero, their energies agreed within 0.13 meV per atom in nine of ten, but about one magnetic run in fifty ended in another state."}, "notes": ["The moments are spins alone, and a site's is that within a sphere whose radius is about 0.4 of its atom's shortest bond.", "A label such as Te1 counts that element's sites, in the structure's order.", "The values with spin–orbit coupling rest on a further run, with no atom moved and the spins started along c. All the others leave it out.", "The polarisation is averaged over about 0.1 eV.", "Moments that are too large can reverse the polarisation's sign, as they do in iron.", "In our tests, without rVV10, r²SCAN made most magnetic metals' net moments too large, a few by over half. A weak moment can be several times too large, and even a large one may not be real."], "caution": "Some of these results are doubtful; see the notes after them.", "values": {"magnetic_order": "ferromagnetic", "kind_of_order_is_decided_in_this_method": false, "net_moment_μB_per_formula_unit": 8.07, "magnetisation_T": 0.3, "site_moments_μB": {"Cr": 3.22, "V": 2.28, "Te1": -0.15, "Te2": -0.15}, "spin_polarisation_at_fermi_level_percent": 79, "with_spin_orbit": {"sizes_of_spin_moments_μB": {"Cr": 3.23, "V": 2.3}, "net_spin_moment_μB_per_formula_unit": 8.21}, "without_it_on_the_same_k_points": {"sizes_of_spin_moments_μB": {"Cr": 3.22, "V": 2.3}, "net_spin_moment_μB_per_formula_unit": 8.16}, "list_of_orders": [{"order": "parallel spins", "energy_meV_per_magnetic_atom": 0}, {"order": "spins opposed in none of the Cr–V pairs at 4.03 Å and all of the Cr–Cr pairs at 7.73 Å", "energy_meV_per_magnetic_atom": 1.2}, {"order": "spins opposed in 1/3 of the Cr–V pairs at 4.03 Å and all of the Cr–Cr pairs at 7.73 Å", "energy_meV_per_magnetic_atom": 32}, {"order": "spins opposed in all of the Cr–V pairs at 4.03 Å and all of the Cr–Cr pairs at 7.73 Å", "energy_meV_per_magnetic_atom": 51}, {"order": "Cr opposed to V (spins opposed in all of the Cr–V pairs at 4.03 Å and none of the Cr–Cr pairs at 7.73 Å)", "energy_meV_per_magnetic_atom": 52}]}, "structure": {"cell": {"a": 6.988, "b": 12.079, "c": 7.731, "beta": 107.54}, "sites": [["Na", "2a", 0, 0, 0], ["Na", "4g", 0, 0.3337, 0], ["Cr", "4h", 0, 0.1669, 0.5], ["V", "2d", 0, 0.5, 0.5], ["Te", "4i", 0.2309, 0, 0.7058], ["Te", "8j", 0.2372, 0.3319, 0.7053]], "relaxed_in": "r²SCAN+rVV10", "starting_structure": "a calculated one from the Alexandria database"}, "ground_state": {"method": "r²SCAN+rVV10", "program": "dft", "energy_above_hull_meV_per_atom": 13}, "notes_on_the_results": {"notes": ["By their coarse meshes of k-points, the list's energies can be several meV off.", "The magnetic order is undecided, since the lowest states are too close to rank with confidence. One of them has opposed spins and no net moment, and the values are for another.", "This is the lowest state found from 13 collinear starts. The list's distances and energies, per Cr or V atom, are from rougher runs with fewer k-points, on the structure relaxed from parallel spins. With the full k-points, and relaxed only where that promised a gain, the best other state lies 1.3 meV per Cr or V atom higher. The list leaves out further states, from +32 up.", "The ground state's Fermi level lies about 0.3 eV below a gap of about 0.4 eV, with 1 hole between them for every 12 atoms. It isn't a half-metal: the minority spin has a gap of 1.42 eV, but the Fermi level lies 0.10 eV below it."]}}